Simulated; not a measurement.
{"formula": "Rb4Zn7As7", "space_group": "Cmcm", "property": "band gap", "method": {"name": "HSE06, without phonons or spin–orbit coupling", "program": "dft", "known_error": "In our tests HSE06 closed several narrow gaps, of up to 0.3 eV, and an optical one of 0.75 eV. A zero can also be false where the real crystal has a lower symmetry."}, "structure": {"cell": {"a": 4.074, "b": 24.891, "c": 17.58}, "sites": [["Rb", "4a", 0, 0, 0], ["Rb", "4c", 0, 0.2806, 0.25], ["Rb", "8f", 0, 0.1374, 0.1168], ["Zn", "4c", 0, 0.9873, 0.25], ["Zn", "8f", 0, 0.1519, 0.5999], ["Zn", "8f", 0, 0.2817, 0.034], ["Zn", "8f", 0, 0.4247, 0.1644], ["As", "4c", 0, 0.8879, 0.25], ["As", "8f", 0, 0.2528, 0.6048], ["As", "8f", 0, 0.3873, 0.0373], ["As", "8f", 0, 0.4728, 0.679]], "relaxed_in": "r²SCAN+rVV10", "starting_structure": "a measured one from the Crystallography Open Database"}, "values": {"band_gap_eV": 0.0}, "ground_state": {"method": "r²SCAN+rVV10", "program": "dft", "energy_above_hull_meV_per_atom": 12, "band_gap_eV": 0.0, "magnetic_order": "none"}, "run_times": {"this_property": ["HSE06 single point with band energies (36 atoms, 12 k-points, bands at 7 k-points): 70 s on 32 vCPUs (AMD EPYC)."]}}